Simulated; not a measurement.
{"formula": "VSn2", "space_group": "P6_222", "property": "Bader charges", "method": {"name": "r²SCAN, with Bader's analysis of the density", "program": "our DFT code", "known_error": "In our tests on over 100 crystals, our DFT code's and VASP's mean charges of an element differed by 0.01 e in the median, and by about 0.3 e at most, in perchlorates, where our DFT code's match a calculation with all the electrons."}, "notes": ["A Bader charge is not an oxidation state: in a salt it's usually smaller, and in an alloy it also counts how the atoms share the space.", "Our own script averages the atoms' charges, and gives any maximum of the density on a bond between two like atoms of a non-metal or metalloid to those atoms.", "Electrons between the atoms, as in an electride, count as an atom's unless the density has a maximum there.", "The values leave out spin–orbit coupling.", "The remaining notes are on the crystal's structure and ground state.", "r²SCAN puts grey tin, the reference for Sn, about 0.1 eV per atom too far below white tin, the metal (against the real difference in Mehl et al., arXiv:2010.07168). So a metal's formation energy can be about 0.1 eV too high for each Sn atom, as our fit to measured intermetallics also finds, with a wide scatter. That changes its energy above the hull only where elemental Sn is a competing phase.", "A non-collinear magnetic order, of which none was calculated, may be lower.", "r²SCAN can give a metal moments that are too large, or that the real one lacks, and can choose the wrong order.", "r²SCAN's large moments on V made several metals' volumes over 5% too large in our tests."], "values": {"mean_charges_e": {"V": 0.77, "Sn": -0.39}, "mean_basin_volumes_Å3": {"V": 14.1, "Sn": 24.0}}, "structure": {"cell": {"a": 5.349, "c": 7.52}, "sites": [["V", "3c", 0.5, 0, 0], ["Sn", "6i", 0.1674, 0.3348, 0]], "relaxed_in": "r²SCAN", "starting_structure": "a guess, made by putting other elements into a known structure and scaling its cell"}, "ground_state": {"method": "r²SCAN", "program": "our DFT code", "energy_above_hull_meV_per_atom": 225, "magnetic_order": "antiferromagnetic"}, "notes_on_the_results": {"notes": ["The remaining notes are on the crystal's structure and ground state.", "Another structure of this formula, one built by analogy in space group I4/mcm, lies 221 meV per atom below the crystal.", "Another structure of this formula, a measured one (COD 1528218) in space group Fddd, lies 187 meV per atom below the crystal."]}, "run_times": {"this_property": ["Our DFT code, r²SCAN single point with Bader charges (18 atoms, 432 k-points, spin-polarised): 85 s on 16 vCPUs (Intel Xeon)."]}}